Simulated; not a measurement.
{"formula": "Ta3N5", "space_group": "Cmcm", "property": "point defect", "of": {"defect": "interstitial N"}, "method": {"name": "r²SCAN supercell at one k-point, searched from several starting structures in PBEsol, corrected for its size, and set against HSE06's band edges, with the energies of the states that are stable or nearly so from a larger supercell of 160 atoms", "program": "VASP 6.6.1, with our DFT code for the band edges and the permittivity, and pydefect 0.10.1 for the correction", "known_error": "This sort of defect wasn't checked systematically, but donors' levels deeper than 0.1 eV were 0.4 eV from measured ones on average, and anion vacancies' 0.6 eV; formation energies were 0.5 eV off for Schottky and Frenkel pairs, nearly all in halides, and a like calculation of neutral oxygen vacancies was 0.8 eV off; those tests had no larger supercell."}, "notes": ["Charges from +1 to −3 were calculated, in a supercell of 80 atoms whose images lie 10.3 Å apart. There, at one mean-value k-point, away from Γ, VASP relaxed 30 defect structures with PBEsol, and then, with r²SCAN, the best at each charge that the defect held. A relaxation stops, often at its first step in the second functional, once it is predicted to gain under 4 meV more in the first or 8 meV in the second, and that gain is counted. One that runs out of steps may have up to 50 meV left. The size correction (after Kumagai and Oba) uses a static permittivity of 33 to 56 by axis.", "The remaining notes are on the crystal's structure and ground state.", "The gap in r²SCAN is typically 20 to 30% too narrow, by our tests."], "caution": "Some of these results are doubtful; see the notes after them.", "structure": {"cell": {"a": 3.873, "b": 10.26, "c": 10.296}, "sites": [["Ta", "4c", 0, 0.1968, 0.25], ["Ta", "8f", 0, 0.1334, 0.56], ["N", "4c", 0, 0.7631, 0.25], ["N", "8f", 0, 0.047, 0.1188], ["N", "8f", 0, 0.3079, 0.0741]], "relaxed_in": "r²SCAN", "starting_structure": "a measured one from the Crystallography Open Database"}, "values": {"host_band_gap_eV": 2.24, "stable_charges": null, "transition_levels": [{"charges": "+1/0", "above_valence_band_eV": 1.02, "below_conduction_band_eV": 1.22}, {"charges": "0/-1", "above_valence_band_eV": 2.14, "below_conduction_band_eV": 0.1}, {"charges": "-1/-3", "above_valence_band_eV": 2.16, "below_conduction_band_eV": 0.08}], "formation_energy_with_fermi_level_at_valence_band_top_eV": {"+1": 2.05, "0": 3.07, "-1": 5.21, "-2": 8.16, "-3": 9.54}, "formation_energy_with_fermi_level_in_mid_gap_eV": 3.07, "growth_for_these_energies": {"chemical_potentials_from_elements_at_0_K_eV": {"N": -1.02}, "in_equilibrium_with": ["solid TaN from the Materials Project"]}, "unpaired_electrons": {"+1": 0, "0": 1, "-1": 0, "-3": 0}, "capture_of_a_carrier": {"charge_before": 1, "captures": "electron", "zero_phonon_line_eV": 1.21, "relaxation_energy_eV": 0.89, "mean_phonon_energy_meV": 64, "huang_rhys_factor": 14.0, "classical_barrier_to_nonradiative_capture_eV": 0.03, "emission_peak_if_radiative_eV": null, "emission_width_at_300_K_eV": null}}, "ground_state": {"method": "r²SCAN", "program": "our DFT code", "energy_above_hull_meV_per_atom": 0, "magnetic_order": "none"}, "notes_on_the_results": {"notes": ["Aligned by the mean electrostatic potential, HSE06's valence-band top lies 0.43 eV below r²SCAN's, and its conduction-band bottom 0.22 eV above r²SCAN's, whose gap is 1.58 eV with the supercell's settings. These values leave out spin–orbit coupling, which hardly changes the ground state's gap. Unless it is said below, a deep level stays put while those edges move, so its depth changes by that edge's shift.", "With r²SCAN, VASP also relaxed the states that are stable or nearly so in a larger supercell, of 160 atoms whose images lie 12.9 Å apart, and corrected them likewise. That changed their energies by −0.05 eV at +1, −0.04 eV at 0, 0.00 eV at −1, +0.05 eV at −2 and +0.03 eV at −3. The results include those changes, while the structures, the relaxation that follows a capture and any other state's energy are the first cell's. Counting from the valence-band top, the first cell alone gave (+1/0) at 1.01 eV; (0/−1) at 2.10 eV; (−1/−3) at 2.15 eV.", "The level (−1/−3) takes more than one electron at once (negative U), and there the charge −2 lies 0.78 eV higher.", "At a charge of −3, it has 2 Ta at 1.90 Å. At a charge of −1, it has 1 N at 1.49 Å. At a charge of 0, with one unpaired electron and 64% of the atoms' spin on two N, it has 1 N at 1.39 Å. At a charge of +1, it has 1 N at 1.27 Å.", "By these energies the crystal can't form from N₂ at 1000 K and 1 bar (−1.03 eV for N), so the growth that needs the least of that gas is taken, whether or not it is the best. From its element at 0 K, whatever else that would form, it costs 1.02 eV less.", "At a charge of +1 the defect can capture an electron from the conduction-band bottom, which frees 1.21 eV. The atoms then move, by 3.7 amu^½ Å in mass-weighted distance, and give 0.89 eV to phonons, so the emission peaks at 0.32 eV. Of that relaxation, 0.15 eV is the correction for the cell's size, mostly for the ions' polarisation beyond it. The motion and its forces are only those within the cell. By the forces that set off that motion, the phonons' mean energy is 64 meV, and so the Huang–Rhys factor is 14. That makes the band 0.56 eV wide at half its height in the cold, and 0.61 eV at 300 K. The two states' parabolas cross 0.03 eV up, which is the classical barrier to capture without light. Any error in HSE06's gap passes into these energies. Stiff modes rule the phonons' mean energy, so the Huang–Rhys factor is a lower bound. By these energies so much of what the capture frees goes to phonons that it would hardly give light, so its peak and width are only for information. In our tests in GaN, this method's emission peaks were 0.15 to 0.9 eV too low.", "That near the conduction-band bottom, and at so high a charge, (−1/−3) may not lie in the gap at all, given the error of the correction for the cell's size.", "A separate search, for the crystal's doping limits, found this defect lower in the first supercell, with a formation energy at the valence-band top of 1.20 eV at a charge of +3. So which charges are stable isn't settled, nor is any level or energy that this undercuts.", "These numbers aren't settled, and are only for information. The charges that came out stable are +1, 0, −1 and −3.", "The level (0/−1) lies inside r²SCAN's own conduction band, and would leave the gap if it moved with that edge to HSE06's. The level (−1/−3) lies inside r²SCAN's own conduction band, and would leave the gap if it moved with that edge to HSE06's. Each charge's spin was chosen in PBEsol, at a k-point that splits degenerate levels, so a higher one may be the true one. Only its likeliest places were calculated, so a lower one may have been missed. Only the nearest neighbours are listed, so longer bonds may be left out."]}, "run_times": {"this_property": ["Our DFT code, r²SCAN single point (16 atoms, 48 k-points): 7 s on 4 vCPUs (AMD EPYC).", "Our DFT code, HSE06 single point with band energies (16 atoms, 81 k-points, bands at 10 k-points): 2.4 min on 16 vCPUs (AMD EPYC).", "Our DFT code, r²SCAN single point with band energies (16 atoms, 96 k-points, bands at 4 k-points): 10 s on 4 vCPUs (AMD EPYC).", "Our DFT code, r²SCAN DFPT Γ-point phonons, permittivity and Born charges with their ground state (16 atoms, 80 k-points, further k-points of its own for the field's response): 58 s on 16 vCPUs (Intel Xeon).", "pydefect, finite-size charge corrections, 43 runs: 2 to 6 s each on 4 vCPUs (AMD EPYC), summing to 1.8 min.", "Its runs, timed or not, include those on the perfect crystal, and any on an element, but not those behind its hull of competing phases."]}}